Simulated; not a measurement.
{"formula": "Fe5Si", "space_group": "P4/mmm", "property": "electric field gradients and quadrupole couplings", "method": {"name": "r²SCAN", "program": "dft", "known_error": "In our tests on 74 crystals, none a known magnet or with a U, 83 quadrupole couplings lay typically 10% from the measured ones, but small ones can be far off, and in four salts with nearly degenerate d orbitals Fe's Mössbauer splittings were mostly 1.6 to 3 times too large."}, "notes": ["The gradients are for atoms at rest. Vzz is the tensor's principal value of largest size. A site's number counts its element's sites in the structure's order.", "The gradients are those of the magnetic state, whose order, uneven filling of the orbitals or slight distortion can give a site a gradient or an asymmetry that the structure's symmetry forbids. Where it makes a site's atoms differ, the largest is given.", "The remaining notes are on the crystal's structure and ground state.", "r²SCAN puts the magnetic metals Cr, Fe and Co too low in energy beside many of their compounds, so one that has been made can seem unstable, most of all where that element is among its competing phases.", "r²SCAN can give a metal moments that are too large, or that the real one lacks, and can choose the wrong order."], "caution": "Some of these results are doubtful; see the notes after them.", "values": {"sites": {"Fe1": {"Vzz_1e21_V_per_m2": 0.79, "asymmetry": 0.0, "Vzz_axis": "along c (towards a neighbouring Fe)"}, "Fe2": {"Vzz_1e21_V_per_m2": -4.42, "asymmetry": 0.0, "Vzz_axis": "along c (towards a neighbouring Fe)"}, "Fe3": {"Vzz_1e21_V_per_m2": 1.2, "asymmetry": 0.0, "Vzz_axis": "along c (along its bonds to Fe and Si)"}, "Si": {"Vzz_1e21_V_per_m2": -1.45, "asymmetry": 0.0}}}, "structure": {"cell": {"a": 2.952, "c": 7.942}, "sites": [["Fe", "1a", 0, 0, 0], ["Fe", "2g", 0, 0, 0.3433], ["Fe", "2h", 0.5, 0.5, 0.1739], ["Si", "1d", 0.5, 0.5, 0.5]], "relaxed_in": "r²SCAN", "starting_structure": "a calculated one from the Alexandria database"}, "ground_state": {"method": "r²SCAN", "program": "dft", "energy_above_hull_meV_per_atom": 55, "magnetic_order": "ferromagnetic", "kind_of_order_is_decided_in_this_method": false}, "notes_on_the_results": {"notes": ["By Löwdin's projections, Fe1's d orbitals hold 6.75 electrons, and dxy + dx²−y² − (dxz + dyz)/2 − dz² is +0.08, with z along the axis of Vzz; Fe2's d orbitals hold 6.90 electrons, and dxy + dx²−y² − (dxz + dyz)/2 − dz² is −0.05, with z along the axis of Vzz; Fe3's d orbitals hold 6.75 electrons, and dxy + dx²−y² − (dxz + dyz)/2 − dz² is +0.05, with z along the axis of Vzz. These counts move charge from anions to cations, so they compare only between sites with like neighbours, and to about 0.03 electron. A positive imbalance makes Vzz more positive, but uneven p orbitals, which aren't counted, often outweigh it.", "At Si, a coarser mesh of k-points may change the gradient by up to a quarter, or by 0.04 × 10²¹ V/m² where it is small.", "The remaining notes are on the crystal's structure and ground state.", "Another structure of this formula, one from Alexandria in space group P-3m1, lies 54 meV per atom below the crystal.", "The magnetic order is undecided, since the lowest states are too close to rank with confidence."]}, "run_times": {"this_property": ["r²SCAN single point with electric field gradients, 2 runs (6 atoms, spin-polarised): 29 s (2,700 k-points) and 30 s (5,488 k-points) on 16 vCPUs (AMD EPYC).", "r²SCAN single point (6 atoms, 1,296 k-points, spin-polarised): 48 s on 4 vCPUs (AMD EPYC).", "Together these used 19 vCPU-minutes."]}}